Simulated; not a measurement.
{"formula": "Pt5ZnAl2", "space_group": "Cmmm", "property": "electric field gradients and quadrupole couplings", "method": {"name": "r²SCAN", "program": "dft", "known_error": "These runs use's own PAW data, which differ from the ground state's."}, "notes": ["The gradients are for atoms at rest. Vzz is the tensor's principal value of largest size. A coupling is the size of eQVzz/h, for the isotope's tabulated quadrupole moment Q (Stone, IAEA, INDC(NDS)-0833, 2021). A site's number counts its element's sites in the structure's order.", "Spin–orbit coupling is left out, which can move the gradients at and beside Pt. In our tests it moved some heavy elements' by next to nothing, and Bi's in Bi₂Se₃ by over half."], "caution": "Some of these results are doubtful; see the notes after them.", "structure": {"cell": {"a": 7.35, "b": 7.985, "c": 3.946}, "sites": [["Pt", "2a", 0, 0, 0], ["Pt", "4e", 0.25, 0.25, 0], ["Pt", "4h", 0.28, 0, 0.5], ["Zn", "2b", 0.5, 0, 0], ["Al", "4j", 0, 0.2243, 0.5]], "relaxed_in": "r²SCAN", "starting_structure": "a calculated one, made by putting other elements into a structure from the Materials Project or the Crystallography Open Database and relaxing it with the learned potential PET-OMat"}, "values": {"sites": {"Pt1": {"Vzz_1e21_V_per_m2": 17.6, "asymmetry": 0.25, "Vzz_axis": "along c"}, "Pt2": {"Vzz_1e21_V_per_m2": -20.3, "asymmetry": 0.57, "Vzz_axis": "at 74° to its shortest bond (to Al)"}, "Pt3": {"Vzz_1e21_V_per_m2": -13.8, "asymmetry": 0.43, "Vzz_axis": "along c"}, "Zn": {"Vzz_1e21_V_per_m2": 5.7, "asymmetry": 0.05, "isotope": "67Zn", "quadrupole_coupling_size_MHz": 16.8, "highest_NQR_line_MHz": 5.04}, "Al": {"Vzz_1e21_V_per_m2": 0.26, "asymmetry": 0.35, "isotope": "27Al", "quadrupole_coupling_size_MHz": 0.93, "highest_NQR_line_MHz": 0.273}}}, "ground_state": {"method": "r²SCAN", "program": "dft", "energy_above_hull_meV_per_atom": 4, "magnetic_order": "none"}, "notes_on_the_results": {"notes": ["By Löwdin's projections in the DFT code, Pt1's d orbitals hold 9.04 electrons, and dxy + dx²−y² − (dxz + dyz)/2 − dz² is −0.04, with z along the axis of Vzz; Pt2's d orbitals hold 9.09 electrons, and dxy + dx²−y² − (dxz + dyz)/2 − dz² is +0.04, with z along the axis of Vzz; Pt3's d orbitals hold 9.10 electrons, and dxy + dx²−y² − (dxz + dyz)/2 − dz² is −0.03, with z along the axis of Vzz. These counts move charge from anions to cations, so they compare only between sites with like neighbours, and to about 0.03 electron. A positive imbalance makes Vzz more positive, but uneven p orbitals, which aren't counted, often outweigh it.", "The gradient at Pt1, Pt2 and Pt3 is what is left of large parts that cancel.", "At Zn and Al, a coarser mesh of k-points may change the gradient by up to a quarter, or by 0.04 × 10²¹ V/m² where it is small.", "We haven't compared a gradient at Pt1, Pt2 and Pt3 with measurement, so the known error doesn't cover it."]}, "run_times": {"this_property": ["r²SCAN single point with electric field gradients (8 atoms, 3,388 k-points): 50 s on 4 vCPUs (Intel Xeon).", "r²SCAN single point with electric field gradients on a coarser k-mesh as a check (8 atoms, 1,600 k-points): 84 s on 4 vCPUs (Intel Xeon).", "r²SCAN single point (8 atoms, 800 k-points): 25 s on 4 vCPUs (AMD EPYC).", "Together these used 11 vCPU-minutes."]}}